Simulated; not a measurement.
{"formula": "PbCuTe2O7", "space_group": "Pbcm", "property": "magnetic ordering temperature, exchange couplings and magnons", "method": {"name": "r²SCAN+U (U = 3 eV on Cu) fit to collinear orders' energies, with a classical Monte Carlo", "program": "The DFT code and UppASD 6.0.2", "known_error": "Our tests had too few crystals with such spins to give its error."}, "notes": ["The couplings are from the energies of collinear orders, with the relaxed crystal held. 19 runs were made, in cells of up to 88 atoms. The k-meshes have 9 to 18 points.", "Without a U, this fit gave KCuF₃ five times its measured temperature, so with spins on Cu its temperatures may be far too high.", "The Curie–Weiss temperature is much rougher than an ordering temperature, and can have the wrong sign where couplings compete.", "A coupling's neighbours are the number of such pairs that an atom of its first site has, on average.", "With the same couplings, quantum spins S would have mean-field and Curie–Weiss temperatures (S + 1)/S times as large as these classical ones.", "With a U the couplings and magnons may still be too strong. Classical spins order too low, which can hide that in the temperature.", "The values leave out spin–orbit coupling.", "The remaining notes are on the crystal's structure and ground state.", "In our tests on ten oxides and oxychlorides of divalent Cu, the gap in r²SCAN with a U missed measured ones by 0.4 eV on average, and was from 1.0 too narrow to 0.4 too wide.", "r²SCAN+U can choose the wrong magnetic order, or give one to a crystal that really has none.", "Where Cu is beyond divalent, the gap and the moments can be false: r²SCAN with a U gave both to LaCuO₃, whose films are paramagnetic metals (Wang et al., arXiv:2504.07369, 2025)."], "caution": "Some of these results are doubtful; see the notes after them.", "structure": {"cell": {"a": 7.21, "b": 15.171, "c": 5.482}, "sites": [["Pb", "4d", 0.2197, 0.0353, 0.25], ["Cu", "4d", 0.2558, 0.6138, 0.25], ["Te", "4d", -0.0012, 0.8282, 0.25], ["Te", "4d", 0.4926, 0.3257, 0.25], ["O", "4c", 0.1097, 0.25, 0], ["O", "4d", 0.2388, 0.3879, 0.25], ["O", "4d", 0.2307, 0.7691, 0.25], ["O", "8e", 0.0711, 0.5891, 0.5028], ["O", "8e", 0.4476, 0.5987, 0.0052]], "relaxed_in": "r²SCAN+U (U = 3 eV on Cu)", "starting_structure": "a measured one from the Crystallography Open Database"}, "values": {"neel_temperature_K": 8.8, "mean_field_temperature_K": 48, "curie_weiss_temperature_K": -55, "model_keeps_the_order": true, "magnon_bandwidth_meV": 27, "fastest_magnon_speed_km_per_s": 21, "mean_spins_with_what_they_induce_μB": {"Cu": 1.0}, "chief_couplings": [{"pair": "Cu–Cu", "distance_Å": 4.96, "neighbours": 2, "spins": "half opposed", "J_meV": -0.01}, {"pair": "Cu–Cu", "distance_Å": 5.48, "neighbours": 2, "spins": "opposed", "J_meV": -6.06}, {"pair": "Cu–Cu", "distance_Å": 5.64, "neighbours": 2, "spins": "half opposed", "J_meV": 0.03}, {"pair": "Cu–Cu", "distance_Å": 5.75, "neighbours": 2, "spins": "half opposed", "J_meV": 0.04}, {"pair": "Cu–Cu", "distance_Å": 7.21, "neighbours": 2, "spins": "parallel", "J_meV": -0.46}, {"pair": "Cu–Cu", "distance_Å": 8.75, "neighbours": 4, "spins": "half opposed", "J_meV": 0.01}, {"pair": "Cu–Cu", "distance_Å": 9.06, "neighbours": 4, "spins": "opposed", "J_meV": -0.33}]}, "ground_state": {"method": "r²SCAN+U", "program": "dft", "energy_above_hull_meV_per_atom": 0, "magnetic_order": "antiferromagnetic"}, "notes_on_the_results": {"notes": ["They are fitted to E = −Σ J e·e over pairs of unit vectors, so a positive J favours parallel spins. There are 9 couplings, out to 9.1 Å, which take in those of longer bonds. Of the couplings, 2 are too small to tell from none, and taken as none. The fit misses the energies by 0.01 meV per spin, where those energies span 14 meV per spin.", "All of one atom's couplings add up to: Cu +12.5 meV. In such a sum each counts as positive where it favours this order. In the model, parallel spins lie 13 meV per spin above this order, with the structure held.", "In the model this order is stable against every small turn, so no spiral, canting or other order lies lower.", "In one direction its order has next to no stiffness, since its layers or chains are hardly coupled or since couplings cancel, and a lone layer or chain of such spins never quite orders. So the Monte Carlo's figure is only an estimate: the temperature at which the order spreads across the finite sample that was simulated, or across one of its layers. Whether and where the real crystal orders would depend on its anisotropy and on quantum fluctuations, which are left out.", "The magnons are from linear spin-wave theory without anisotropy. The long waves' speed in the slowest direction couldn't be settled."]}, "run_times": {"this_property": ["r²SCAN+U single point, 19 runs (spin-polarised): from 19 s (44 atoms, 18 k-points) to 69 s (88 atoms, 12 k-points) on 16 vCPUs (AMD EPYC), summing to 13 min.", "UppASD, classical Heisenberg Monte Carlo temperature scan with the model's ground state and spin waves (8 spins and 72 couplings per cell, supercells of some thousands of spins): 45 s on 16 vCPUs (AMD EPYC).", "Together these used 3.6 vCPU-hours."]}}